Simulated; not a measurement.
{"formula": "Cs2KRuOF5", "space_group": "I4mm", "property": "orbital make-up of the electronic states", "method": {"name": "r²SCAN, with Löwdin's projections of the states", "program": "our DFT code", "known_error": "In our tests on 61 crystals, our DFT code and VASP agreed within 0.05 eV on a centre and 1 point on a share nine times in ten, but another choice of orbitals often changes a share by 10 to 60% of itself, and typically moves a centre by 0.1 eV, or by 0.3 for an early metal's d and 0.7 for a metal's p."}, "notes": ["Our DFT code projects the states on free atoms' orbitals, made orthogonal by Löwdin's method, and our own script averages over energy, so counts and shares are approximate.", "A shell's centre is the mean energy of the middle 80% of its filled states, over all its element's atoms, and its marks are the means around their 10% and 90% points. Its count includes its share of the bonds, so a formally empty shell has one too.", "What a shell has below the lowest energy that is counted, as in the 2s bands of N, O and F, is left out, so its count can be short.", "Energies are from the valence-band top, and states are counted down to −12 eV, or −17 for Cs 5p and K 3p. A shell may have gaps between its marks, so its centre is a mean and needn't be a level. Weight in a distant band can pull a mark far out, and the centre too.", "The shares of the highest filled and the lowest empty state are means over any states that are degenerate with them. Those within 0.3 eV can differ, since a flatter band nearby can outweigh that state.", "The rest of the states lies in shells that aren't named, such as most elements' outer s, or in no orbital, as between the atoms. Most metals' empty p shells aren't projected on, so their neighbours' counts and shares take in part of that weight.", "The empty d shell of Cs isn't projected on, so the other atoms' shares take in part of that weight.", "These states are calculated without spin–orbit coupling, which would split Cs 5p.", "The remaining notes are on the crystal's structure and ground state.", "r²SCAN can choose the wrong magnetic order, or give one to a crystal that really has none."], "caution": "The crystal's structure or ground state is in some doubt; see the notes after the results.", "structure": {"cell": {"a": 6.453, "c": 9.023}, "sites": [["Cs", "4b", 0, 0.5, 0], ["K", "2a", 0, 0, 0.2486], ["Ru", "2a", 0, 0, 0.7605], ["O", "2a", 0, 0, 0.9569], ["F", "2a", 0, 0, 0.5328], ["F", "8c", 0.2196, 0.2196, 0.7487]], "relaxed_in": "r²SCAN", "starting_structure": "a calculated one from the Open Quantum Materials Database"}, "values": {"filled_shells": {"Cs 5p": {"electrons_per_atom": 5.9, "centre_eV": -7.89, "lower_mark_eV": -8.1, "upper_mark_eV": -6.8}, "K 3p": {"electrons_per_atom": 6.0, "centre_eV": -12.89, "lower_mark_eV": -12.9, "upper_mark_eV": -12.8}, "Ru 4d": {"electrons_per_atom": 5.8, "centre_eV": -3.15, "lower_mark_eV": -6.4, "upper_mark_eV": -0.1}, "O 2p": {"electrons_per_atom": 4.8, "centre_eV": -3.26, "lower_mark_eV": -5.7, "upper_mark_eV": -0.8}, "F 2p": {"electrons_per_atom": 5.7, "centre_eV": -4.66, "lower_mark_eV": -6.2, "upper_mark_eV": -3.5}}, "shares_within_0.3_eV_of_the_valence_band_top_percent": {"Ru 4d": 78, "F 2p": 21, "the rest": 2}, "shares_within_0.3_eV_of_the_conduction_band_bottom_percent": {"Ru 4d": 62, "O 2p": 27, "F 2p": 6, "the rest": 4}, "shares_of_the_highest_filled_state_percent": {"Ru 4d": 77, "F 2p": 21, "the rest": 1}, "shares_of_the_lowest_empty_state_percent": {"Ru 4d": 61, "O 2p": 28, "F 2p": 6, "the rest": 6}}, "ground_state": {"method": "r²SCAN", "program": "our DFT code", "energy_above_hull_meV_per_atom": 0, "magnetic_order": "antiferromagnetic"}, "notes_on_the_results": {"notes": ["The highest energy at which Cs 5p holds most of the states is −7.58 eV, and the next band begins 0.95 eV above that. The highest energy at which K 3p holds most of the states is −12.78 eV, and the next band begins 4.35 eV above that.", "The remaining notes are on the crystal's structure and ground state.", "Without a U, the gap in r²SCAN of a compound with moments on an open d shell can be several times too narrow.", "The ground state leaves out spin–orbit coupling, which is strong on Ru, and can change or remove the moments, and with them the order and any gap."]}, "run_times": {"this_property": ["Our DFT code, r²SCAN single point with density of states (20 atoms, 48 k-points, 486-point k-mesh for the density of states, spin-polarised): 2.7 min on 16 vCPUs (Intel Xeon)."]}}